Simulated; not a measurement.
{"formula": "UCo2P2", "space_group": "P4/nmm", "property": "plasma frequency and Fermi velocity", "method": {"name": "r²SCAN", "program": "The DFT code and BoltzTraP2 26.3.1", "known_error": "In our tests on 28 metals, its plasma frequencies missed the measured ones by 13% in the median and were mostly too high, most of all in the magnets Fe and FeSn, at 1.7 and 2.6 times the measured."}, "notes": ["BoltzTraP2 interpolated the bands from 207 irreducible k-points. The sums over the Fermi surface are at 300 K, without spin–orbit coupling. The plasma frequency is Drude's, unscreened. All electrons are taken to have one mean free path λ, which isn't calculated. Correlations that make electrons heavier are left out.", "In reality an actinide's 5f bands are much changed by spin–orbit coupling and by correlation, which are left out, so these figures are only a rough guide wherever those bands reach the Fermi level.", "These are the figures of the magnetic order that is given, and can change much with that order.", "The remaining notes are on the crystal's structure and ground state.", "A partly filled 5f shell has several states in r²SCAN, and a calculation can end in one that is up to 0.1 eV per atom above the lowest, with another gap and another ranking of the magnetic orders. In our tests, r²SCAN's volumes for metals with moments on uranium ran from 4% too small to 7% too large.", "DFT can miss strong correlation in the 5f bands of uranium, so the real states at the Fermi level may be quite different.", "r²SCAN can give a metal moments that are too large, or that the real one lacks, and can choose the wrong order."], "caution": "The crystal's structure or ground state is in some doubt; see the notes after the results.", "structure": {"origin_choice": 2, "cell": {"a": 3.979, "c": 8.792}, "sites": [["U", "2c", 0.25, 0.25, 0.249], ["Co", "2a", 0.75, 0.25, 0], ["Co", "2c", 0.25, 0.25, 0.6098], ["P", "2b", 0.75, 0.25, 0.5], ["P", "2c", 0.25, 0.25, 0.8643]], "relaxed_in": "r²SCAN", "starting_structure": "a calculated one from the Materials Project"}, "values": {"plasma_frequency_eV": 2.69, "rms_fermi_velocity_1e5_m_per_s": 3.0, "resistivity_times_mean_free_path_1e-16_ohm_m2": 22.1, "lowest_plasma_frequency_eV": 1.0, "highest_plasma_frequency_eV": 3.21, "resistivity_times_mean_free_path_along_best_axis_1e-16_ohm_m2": 15.5, "resistivity_times_mean_free_path_along_worst_axis_1e-16_ohm_m2": 149}, "ground_state": {"method": "r²SCAN", "program": "dft", "energy_above_hull_meV_per_atom": 0, "magnetic_order": "antiferromagnetic", "kind_of_order_is_decided_in_this_method": false}, "notes_on_the_results": {"notes": ["The plasma frequency is 3.21 eV in the ab plane and 1.00 along c, with a root mean square of 2.69. On their own k-mesh, these sums have 0.43 states per eV and atom at the Fermi level.", "The resistivity times λ is 15.5 × 10⁻¹⁶ Ω m² in the ab plane and 149 along c, with a harmonic mean of 22.1.", "The remaining notes are on the crystal's structure and ground state.", "The ground state's moments on uranium are the spins alone, without the orbital moments that spin–orbit coupling brings. The real moments on uranium, and their order, may be quite different, and in many such metals they vanish.", "The magnetic order is undecided, since the lowest states are too close to rank with confidence."]}, "run_times": {"this_property": ["r²SCAN single point with band energies, 5 runs (20 atoms, 324 k-points, spin-polarised): from 79 s (bands at 40 k-points) to 2.6 min (bands at 320 k-points) on 16 vCPUs (AMD EPYC), summing to 10 min.", "BoltzTraP2, band interpolation and Boltzmann transport, 3 runs (20 atoms, 24 bands): from 4 s (40 irreducible k-points) to 8 s (207 irreducible k-points) on 4 vCPUs (AMD EPYC), summing to 17 s.", "Together these used 2.8 vCPU-hours."]}}